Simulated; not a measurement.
{"formula": "Y2GaP", "space_group": "Cmcm", "property": "orbital make-up of the electronic states", "method": {"name": "r²SCAN, with Löwdin's projections of the states", "program": "our DFT code", "known_error": "In our tests on 61 crystals, our DFT code and VASP agreed within 0.05 eV on a centre and 1 point on a share nine times in ten, but another choice of orbitals often changes a share by 10 to 60% of itself, and typically moves a centre by 0.1 eV, or by 0.3 for an early metal's d and 0.7 for a metal's p."}, "notes": ["Our DFT code projects the states on free atoms' orbitals, made orthogonal by Löwdin's method, and our own script averages over energy, so counts and shares are approximate.", "A shell's centre is the mean energy of the middle 80% of its filled states, over all its element's atoms, and its marks are the means around their 10% and 90% points. Its count includes its share of the bonds, so a formally empty shell has one too.", "Energies are from the Fermi level, and states are counted down to −17 eV. A shell may have gaps between its marks, so its centre is a mean and needn't be a level. Weight in a distant band can pull a mark far out, and the centre too.", "Densities of states are of both spins, and are converged to about 5%, except beside narrow peaks and in dips. Those at the Fermi level are averaged over about 0.1 eV, so beside a steep edge they take in its tail.", "The rest of the states lies in shells that aren't named, such as most elements' outer s, or in no orbital, as between the atoms. Most metals' empty p shells aren't projected on, so their neighbours' counts and shares take in part of that weight.", "The d shell of Y is wide enough to take in part of the neighbours' states, so its weight in the filled states and at the Fermi level can be too high."], "values": {"filled_shells": {"Y 4d": {"electrons_per_atom": 1.9, "centre_eV": null, "lower_mark_eV": null, "upper_mark_eV": -0.4}, "Ga 4s": {"electrons_per_atom": 1.1, "centre_eV": -6.28, "lower_mark_eV": -8.3, "upper_mark_eV": -3.2}, "Ga 4p": {"electrons_per_atom": 2.4, "centre_eV": -1.89, "lower_mark_eV": null, "upper_mark_eV": -0.6}, "P 3p": {"electrons_per_atom": 4.0, "centre_eV": -2.8, "lower_mark_eV": -3.9, "upper_mark_eV": -1.8}}, "states_at_the_fermi_level_per_eV_per_atom": 0.41, "mean_states_per_eV_per_atom_in_ranges_from_the_fermi_level": {"−1.5 to 0 eV": 0.48, "−0.3 to 0 eV": 0.35, "0 to 0.3 eV": 0.51, "0 to 1.5 eV": 0.39}, "shares_at_the_fermi_level_percent": {"Y 4d": 77, "Ga 4p": 14, "P 3p": 3, "Ga 4s": 1, "the rest": 4}, "states_at_the_fermi_level_per_eV_per_atom_of_its_element": {"Y 4d": 0.64, "Ga 4s": 0.015, "Ga 4p": 0.24, "P 3p": 0.053}}, "structure": {"cell": {"a": 4.127, "b": 22.621, "c": 4.041}, "sites": [["Y", "4c", 0, 0.0677, 0.25], ["Y", "4c", 0, 0.3117, 0.25], ["Ga", "4c", 0, 0.4647, 0.25], ["P", "4c", 0, 0.1885, 0.25]], "relaxed_in": "r²SCAN", "starting_structure": "a calculated one from the Alexandria database"}, "ground_state": {"method": "r²SCAN", "program": "our DFT code", "energy_above_hull_meV_per_atom": 12, "magnetic_order": "none"}, "notes_on_the_results": {"notes": ["Part of Y 4d lies far down, among the s bands, which pull its lower mark down to −7.4 eV, and can pull its centre too, which comes out at −2.41 eV, so neither is given as a value.", "Part of Ga 4p lies far down, among the s bands, which pull its lower mark down to −5.7 eV, so that isn't given as a value.", "Within 1.5 eV of the Fermi level the density of states, per eV and atom and averaged over about 0.1 eV, is highest (0.81) at −0.90 eV. Within 1.5 eV of the Fermi level it is lowest (0.30) at +1.05 eV."]}, "run_times": {"this_property": ["Our DFT code, r²SCAN single point with density of states (8 atoms, 9×9×9 k-mesh, 16×16×16 k-mesh for the density of states): 39 s on 16 vCPUs (AMD EPYC)."]}}